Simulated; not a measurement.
{"formula": "Y5AuTe4", "space_group": "I4/m", "property": "optical response and colour of a metal", "method": {"name": "r²SCAN+rVV10", "program": "dft", "known_error": "In our tests on 21 metals, its reflectance near 633 nm missed the measured one by 4 percentage points in the median, but by 19 to 28 in copper, TiN and AuAl₂, and in an earlier test by 38 in VN."}, "notes": ["The spectrum is that of independent particles, without local fields or spin–orbit coupling. The free electrons' damping isn't calculated, but taken as 0.1 eV. The transitions between bands are smeared by 0.1 eV, and their lifetimes, which would smooth peaks and dips, are left out.", "A reflectance is a flat surface's at normal incidence, and the colour is that of its mirror reflection in daylight. They and ε are means over polarisations. The film is free-standing and has that mean ε, and the sunlight is AM1.5G. The sphere is far smaller than the wavelength, and a value for a range is a mean over photon energy. The dip is the lowest clear local minimum from 390 to 750 nm, and its place is only rough.", "The lowest plasmon is taken as the first energy at which ε₁ rises through zero with an ε₂ under 2, or under 5 if that zero is sharp. The strongest peak of energy loss can lie far higher. Over 8 eV ε₁ often grazes zero, so the plasmon can be many eV wide, and another zero could have counted. Its energy hasn't been tested against measurement."], "structure": {"cell": {"a": 9.663, "c": 6.117}, "sites": [["Y", "2a", 0, 0, 0], ["Y", "8h", 0.2232, 0.4035, 0], ["Au", "2b", 0, 0, 0.5], ["Te", "8h", 0.0903, 0.6934, 0]], "relaxed_in": "r²SCAN+rVV10", "starting_structure": "a calculated one from the Alexandria database"}, "values": {"unscreened_plasma_energy_of_free_electrons_eV": 1.67, "least_unscreened_plasma_energy_over_polarisations_eV": 1.44, "polarisation_of_plasmon_and_onset": "across c", "lowest_plasmon_eV": 15.5, "interband_onset_eV": null, "reflectance_percent": {"450 nm": 26, "550 nm": 30, "633 nm": 36, "650 nm": 37}, "permittivity_at_633_nm": {"ε1": 1.3, "ε2": 8.3}, "dip_in_reflectance": {"wavelength_nm": 470, "reflectance_percent": 25}, "interband_ε2": {"0.5 eV": 44, "0.75 eV": 34, "1 eV": 22, "1.25 eV": 18, "1.5 eV": 11, "2 eV": 8.0, "3 eV": 6.1, "5 eV": 8.4}, "colour_CIELAB": {"L*": 62, "a*": 5, "b*": 7, "C*": 9}, "sunlight_absorbed_by_an_opaque_piece_percent": 58, "daylight_through_a_10_nm_film_percent": 53, "width_of_hyperbolic_range_eV": 0.0, "absorption_of_a_small_sphere_in_water_um2_per_um3": {"400 to 700 nm": 19, "700 to 1350 nm": 10}, "mean_interband_ε2_from_800_to_2500_nm": 25}, "ground_state": {"method": "r²SCAN+rVV10", "program": "dft", "energy_above_hull_meV_per_atom": 21, "magnetic_order": "none"}, "notes_on_the_results": {"notes": ["The free electrons' plasma energy is 1.67 eV (1.8 across c and 1.4 along c). The plasmon is given for light polarised across c, where the crystal conducts best. That polarisation's ε₁ first rises through zero at 0.19 eV, but with an ε₂ of 89 that is too damped to count as a plasmon. The lowest zero that is sharp, or has little loss, is the plasmon at 15.50 eV.", "Up to 8 eV, the mean ε₂ of the transitions between bands has a local peak of 9.5 at 5.6 eV. For light polarised across c, the ε₂ of the transitions between bands is already over 1 at 0.3 eV, the lowest energy that is looked at, so no onset is given. A clear window, in which it stays under 1 just above the plasmon, is looked for only where the plasmon lies under 5 eV.", "At 633 nm, depending on the polarisation, it reflects 40% across c and 30% along c, a contrast of 10 points.", "Between 0.5 and 5 eV, a small sphere of it in water absorbs with its most prominent peak at 2.26 eV, where its cross-section for each volume is 22 μm² per μm³ and ε is 1.3 + 6.6i for the polarisation that absorbs most. By 5 eV that cross-section has risen further, to 37. The sphere's plasmon needs ε₁ near −3.5 and a small ε₂.", "From 0.74 eV to 1.31 eV, ε₁ is negative for one polarisation and positive for another, and that is the widest of several such stretches. But to count as hyperbolic it has to be larger in size than ε₂ in both, and no such range is 0.05 eV wide. Within that stretch it comes nearest at 0.88 eV, where ε is −4.9 + 29i across c and 4.7 + 22i along c."]}, "run_times": {"this_property": ["r²SCAN+rVV10 single point with independent-particle optics (10 atoms, 256 k-points, 128-point k-mesh for the optics, 173 bands, k·p interpolation between the k-points): 37 s on 16 vCPUs (AMD EPYC)."]}}